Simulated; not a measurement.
{"formula": "Lu2O3", "space_group": "Ia-3", "property": "the elastic constants, and the bulk, shear and Young's moduli", "method": {"name": "small strains, starting from the crystal as relaxed in AM05", "program": "VASP 6.6.1", "run_in": "AM05", "as_run": ["VASP strained the relaxed crystal, in AM05."], "in_general": "The cell is strained slightly along each independent direction, its atoms are relaxed, and the elastic constants are read from the stresses, in the ground state's own method and magnetic order. The moduli are Hill's means for a dense polycrystal at 0 K. They say how a perfect crystal gives at first, and nothing of when it yields or breaks. Our DFT code, VASP or ABINIT gives the forces and stresses, and our own scripts fit the constants to them. Outside our DFT code they also relax the atoms, and they correct VASP's stress for its cutoff."}, "notes": ["VASP strained the relaxed crystal, in AM05."], "structure": {"cell": {"a": 10.361}, "sites": [["Lu", "8a", 0, 0, 0], ["Lu", "24d", 0.2837, 0, 0.25], ["O", "48e", 0.0976, 0.1415, 0.6299]], "relaxed_in": "AM05", "starting_structure": "a published one from the Crystallography Open Database, whose coordinates are uncertain"}, "values": {"bulk_modulus_in_GPa": 154, "shear_modulus_in_GPa": 72, "Young's_modulus_in_GPa": 186}, "notes_on_the_results": {"notes": ["Elastic constants in GPa (atoms relaxed under strains of about 1%): C₁₁ = 236, C₁₂ = 113, C₄₄ = 79.4.", "A polycrystal, by Hill's mean: bulk modulus 154 GPa, shear modulus 71.5 GPa, Young's modulus 186 GPa, Poisson's ratio 0.30."]}, "run_times": {"this_calculation": ["The learned potential PET-OMat, finite-difference Hessian to precondition DFT's relaxation, 3 runs (40 atoms): 7 to 11 s each on 4 vCPUs (Intel Xeon), summing to 29 s.", "VASP, AM05 relaxation in a fixed cell for the elastic constants, 3 runs (40 atoms, 32 k-points): from 9.9 min (1 step) to 2.1 h (3 steps) on 32 vCPUs, summing to 3.1 h.", "Together these used 99 vCPU-hours."]}}